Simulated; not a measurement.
{"formula": "Ca3Zn2Ge2", "space_group": "C2/m", "property": "Bader charges", "method": {"name": "r²SCAN, with Bader's analysis of the density", "program": "our DFT code", "known_error": "In our tests on over 100 crystals, our DFT code's and VASP's mean charges of an element differed by 0.01 e in the median, and by about 0.3 e at most, in perchlorates, where our DFT code's match a calculation with all the electrons."}, "notes": ["A Bader charge is not an oxidation state: in a salt it's usually smaller, and in an alloy it also counts how the atoms share the space.", "Our own script averages the atoms' charges, and gives any maximum of the density on a bond between two like atoms of a non-metal or metalloid to those atoms.", "Electrons between the atoms, as in an electride, count as an atom's unless the density has a maximum there."], "structure": {"cell": {"a": 10.743, "b": 4.52, "c": 7.085, "beta": 108.78}, "sites": [["Ca", "2a", 0, 0, 0], ["Ca", "4i", 0.166, 0, 0.6197], ["Zn", "4i", 0.3085, 0, 0.063], ["Ge", "4i", 0.4673, 0, 0.6699]], "relaxed_in": "r²SCAN", "starting_structure": "a calculated one from the Alexandria database"}, "values": {"mean_charges_e": {"Ca": 1.36, "Zn": -0.54, "Ge": -1.5}, "mean_basin_volumes_Å3": {"Ca": 14.9, "Zn": 23.7, "Ge": 35.3}}, "ground_state": {"method": "r²SCAN", "program": "our DFT code", "energy_above_hull_meV_per_atom": 65, "magnetic_order": "none"}, "run_times": {"this_property": ["Our DFT code, r²SCAN single point with Bader charges (7 atoms, 576 k-points): 11 s on 16 vCPUs (AMD EPYC)."]}}